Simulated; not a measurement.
{"formula": "Zr4MoPd3", "space_group": "P4/mmm", "property": "Bader charges", "method": {"name": "r²SCAN, with Bader's analysis of the density", "program": "our DFT code", "known_error": "In our tests on over 100 crystals, our DFT code's and VASP's mean charges of an element differed by 0.01 e in the median, and by about 0.3 e at most, in perchlorates, where our DFT code's match a calculation with all the electrons."}, "notes": ["Sites are numbered by element in the order of the structure's list, and are given only where an element's atoms differ by 0.05 e or more.", "A Bader charge is not an oxidation state: in a salt it's usually smaller, and in an alloy it also counts how the atoms share the space.", "Our own script averages the atoms' charges, and gives any maximum of the density on a bond between two like atoms of a non-metal or metalloid to those atoms.", "Electrons between the atoms, as in an electride, count as an atom's unless the density has a maximum there."], "structure": {"cell": {"a": 3.318, "c": 13.503}, "sites": [["Zr", "2g", 0, 0, 0.1188], ["Zr", "2g", 0, 0, 0.3744], ["Mo", "1c", 0.5, 0.5, 0], ["Pd", "1d", 0.5, 0.5, 0.5], ["Pd", "2h", 0.5, 0.5, 0.2482]], "relaxed_in": "r²SCAN", "starting_structure": "a calculated one from the Alexandria database"}, "values": {"mean_charges_e": {"Zr": 1.4, "Mo": -1.19, "Pd": -1.47}, "charges_of_unlike_sites_e": {"Zr1": 1.26, "Zr2": 1.55, "Pd1": -1.52, "Pd2": -1.45}, "mean_basin_volumes_Å3": {"Zr": 14.7, "Mo": 21.8, "Pd": 22.7}}, "ground_state": {"method": "r²SCAN", "program": "our DFT code", "energy_above_hull_meV_per_atom": 64, "magnetic_order": "none"}, "run_times": {"this_property": ["Our DFT code, r²SCAN single point with Bader charges (8 atoms, 576 k-points): 25 s on 4 vCPUs (AMD EPYC)."]}}